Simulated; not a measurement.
{"material": "amorphous Hf₀.₆Ti₀.₄O₂ on Si", "family": "amorphous insulators on silicon, germanium and other cubic channels", "design": {"channel": "Si", "host": "Hf", "guest": "Ti", "share": 0.4, "nitrogen": 0}, "what": "one cell of amorphous Hf₀.₆Ti₀.₄O₂", "formula": "Hf21Ti14O70", "method": "Quenched from the melt with the learned potential PET-MAD, which also gave the vibrations, and relaxed with its cell in r²SCAN (our DFT code). The gap with vibrations is from one snapshot, so its difference from the gap at rest is noisy. A gap is at Γ. It passes over one filled level for every 20 anions, and up to as many empty ones that are spread over fewer than ten atoms. The optical permittivity is from r²SCAN in VASP.", "check_against_measurements": {"summary": "This method failed its check, against internal photoemission from one group on 12 channels and photoemission from seven groups on silicon. Between channels, a change in the insulator's conduction edge over the channel's valence edge was 0.68 eV off (root mean square), where 0.5 was allowed and predicting no change gives 0.70. A change of insulator was 0.69 eV off for electrons, against 0.64, and 0.87 for holes, against 0.92. Without silica, both were about twice as far off as predicting no change. Against internal photoemission, the conduction edges of insulators other than silica lay 0.5 eV too low on silicon, on average, and 0.5 eV too high on germanium. Barriers for holes were 0.7 eV too high on average, and Al₂O₃'s and HfO₂'s on silicon 0.9 to 2.3 eV too high. Nine of the alloy channels weren't compared, SiGe among them. The channel's gap, which the barrier for electrons subtracts, is unchecked, as are the density, the permittivity and the bonds.", "properties": {}}, "caveats": ["By our own rule, a cell is partly crystallised if its cations' strongest Bragg peak is over half a perfect crystal's. Glassy ones have 0.15 to 0.4 of it, and some lie between.", "The hybrid's gaps of these glasses can miss those of real films by about 2 eV either way. Silica's is 9.9 eV against a measured 8.9 (Afanas'ev and Stesmans, 2000)."], "quench_ps": 14.4, "partly_crystallised": false, "density_g_cm3": 6.887, "optical_permittivity_zz": 4.455, "gap_ev": {"r2scan": 3.79, "hse06": 5.016, "dielectric_dependent_pbe0": 5.535, "dielectric_dependent_pbe0_with_vibrations": 5.342}, "cations": {"Hf": {"anions_around": 6.333, "median_bond_angstrom": 2.102}, "Ti": {"anions_around": 5.714, "median_bond_angstrom": 1.952}}, "largest_force_left_ev_angstrom": 0.049, "structure_from_learned_potential": {"lattice_angstrom": [[11.02, 0.0, 0.0], [0.0, 11.02, 0.0], [0.0, 0.0, 11.02]], "sites_fractional": [["O", 0.534, 0.9232, 0.0589], ["Hf", 0.5166, 0.3247, 0.0282], ["Hf", 0.1721, 0.1389, 0.135], ["O", 0.3623, 0.4277, 0.7682], ["Hf", 0.4136, 0.6711, 0.4231], ["O", 0.0372, 0.5361, 0.3145], ["O", 0.45, 0.5343, 0.2945], ["Hf", 0.9978, 0.7389, 0.6999], ["O", 0.9241, 0.3029, 0.3586], ["O", 0.3788, 0.8004, 0.7001], ["Hf", 0.012, 0.3849, 0.2201], ["O", 0.1562, 0.7068, 0.5923], ["O", 0.7723, 0.4783, 0.448], ["Hf", 0.5725, 0.7611, 0.1297], ["O", 0.5489, 0.033, 0.2886], ["O", 0.5397, 0.6689, 0.7931], ["O", 0.027, 0.7533, 0.3662], ["O", 0.2769, 0.9598, 0.9244], ["O", 0.8065, 0.7035, 0.7221], ["Hf", 0.3811, 0.6108, 0.7418], ["O", 0.6985, 0.5081, 0.7133], ["O", 0.8333, 0.5568, 0.9183], ["Hf", 0.3055, 0.3726, 0.5978], ["O", 0.3712, 0.4508, 0.0106], ["O", 0.0608, 0.0092, 0.0681], ["O", 0.326, 0.3563, 0.4157], ["O", 0.1247, 0.4724, 0.9865], ["Ti", 0.6763, 0.0313, 0.1136], ["O", 0.2575, 0.6357, 0.8614], ["O", 0.9054, 0.4749, 0.1059], ["O", 0.4948, 0.0149, 0.7952], ["Ti", 0.0316, 0.4432, 0.6731], ["Ti", 0.7411, 0.5159, 0.0714], ["Ti", 0.2377, 0.849, 0.6098], ["O", 0.577, 0.2525, 0.8391], ["O", 0.4374, 0.3046, 0.2022], ["O", 0.2297, 0.5629, 0.1791], ["O", 0.6833, 0.2693, 0.6493], ["Ti", 0.3292, 0.406, 0.2619], ["O", 0.3519, 0.8424, 0.4688], ["Hf", 0.9101, 0.1238, 0.3007], ["O", 0.7561, 0.1257, 0.2145], ["O", 0.6487, 0.4042, 0.159], ["O", 0.9028, 0.3561, 0.6372], ["O", 0.1367, 0.8631, 0.7474], ["O", 0.7268, 0.035, 0.7154], ["Ti", 0.1313, 0.6945, 0.2224], ["Hf", 0.8242, 0.9314, 0.8249], ["O", 0.5847, 0.6099, 0.4708], ["O", 0.4801, 0.7851, 0.2869], ["Ti", 0.0919, 0.601, 0.4573], ["Hf", 0.9444, 0.1576, 0.963], ["O", 0.1348, 0.4549, 0.5386], ["O", 0.6184, 0.8375, 0.6117], ["Ti", 0.0863, 0.9212, 0.363], ["Ti", 0.7045, 0.6383, 0.8384], ["O", 0.0981, 0.0843, 0.3007], ["Hf", 0.4221, 0.0458, 0.9731], ["O", 0.1233, 0.2194, 0.9654], ["O", 0.4178, 0.7014, 0.0538], ["Ti", 0.5557, 0.1569, 0.6941], ["Ti", 0.7135, 0.3517, 0.8013], ["O", 0.2343, 0.6423, 0.3801], ["O", 0.7931, 0.0342, 0.9852], ["O", 0.9682, 0.2161, 0.1421], ["Ti", 0.5417, 0.8499, 0.7505], ["Hf", 0.8446, 0.7671, 0.2781], ["O", 0.7273, 0.8655, 0.1785], ["O", 0.2052, 0.8549, 0.2595], ["Hf", 0.7481, 0.6244, 0.5591], ["O", 0.1554, 0.3391, 0.7313], ["O", 0.9478, 0.607, 0.5637], ["Hf", 0.3799, 0.9464, 0.3043], ["Hf", 0.0001, 0.6037, 0.978], ["O", 0.1523, 0.7321, 0.0422], ["Hf", 0.1131, 0.8961, 0.9343], ["Hf", 0.7901, 0.2994, 0.5027], ["Hf", 0.7537, 0.9573, 0.5489], ["O", 0.8273, 0.1168, 0.4714], ["O", 0.6744, 0.8289, 0.8608], ["O", 0.1832, 0.3176, 0.2036], ["O", 0.7139, 0.6208, 0.233], ["Hf", 0.2388, 0.354, 0.9034], ["O", 0.6636, 0.6552, 0.0133], ["O", 0.3665, 0.5507, 0.5689], ["Ti", 0.5186, 0.15, 0.4], ["O", 0.3666, 0.0938, 0.4081], ["O", 0.3274, 0.047, 0.1504], ["O", 0.7795, 0.7776, 0.4521], ["O", 0.5918, 0.0749, 0.5318], ["Hf", 0.6221, 0.4765, 0.3315], ["O", 0.0278, 0.5706, 0.7848], ["O", 0.6423, 0.4382, 0.9396], ["O", 0.9639, 0.6996, 0.1499], ["O", 0.8434, 0.2808, 0.8772], ["O", 0.571, 0.149, 0.0528], ["O", 0.9145, 0.9402, 0.3251], ["O", 0.1387, 0.948, 0.5119], ["Ti", 0.2933, 0.6084, 0.0234], ["O", 0.8976, 0.894, 0.6474], ["O", 0.6212, 0.3015, 0.4028], ["O", 0.362, 0.2227, 0.9618], ["O", 0.4254, 0.2311, 0.6271], ["O", 0.9608, 0.7807, 0.886], ["O", 0.986, 0.0233, 0.8494]]}, "structure_after_r2scan": {"lattice_angstrom": [[11.035, 0.091, -0.022], [0.091, 10.855, 0.335], [-0.022, 0.335, 11.159]], "sites_fractional": [["O", 0.5411, 0.9256, 0.0454], ["Hf", 0.5086, 0.3264, 0.0586], ["Hf", 0.1798, 0.141, 0.1232], ["O", 0.3773, 0.4153, 0.7796], ["Hf", 0.4114, 0.6649, 0.4248], ["O", 0.0477, 0.5313, 0.3125], ["O", 0.4503, 0.5286, 0.3041], ["Hf", 0.9958, 0.7378, 0.7007], ["O", 0.9276, 0.3057, 0.3465], ["O", 0.3728, 0.794, 0.7044], ["Hf", 0.0224, 0.3914, 0.2048], ["O", 0.1518, 0.7046, 0.5919], ["O", 0.7803, 0.4814, 0.4516], ["Hf", 0.5744, 0.7609, 0.1317], ["O", 0.5518, 0.0279, 0.282], ["O", 0.5373, 0.6668, 0.8038], ["O", 0.023, 0.7477, 0.3663], ["O", 0.2746, 0.9774, 0.921], ["O", 0.8084, 0.6968, 0.7138], ["Hf", 0.3848, 0.6023, 0.7498], ["O", 0.6891, 0.5087, 0.7178], ["O", 0.8273, 0.5535, 0.9178], ["Hf", 0.3055, 0.3703, 0.6144], ["O", 0.3683, 0.452, 0.039], ["O", 0.063, 0.0152, 0.0585], ["O", 0.3142, 0.3603, 0.4273], ["O", 0.1046, 0.47, 0.0221], ["Ti", 0.6815, 0.0322, 0.1058], ["O", 0.258, 0.5888, 0.8725], ["O", 0.8902, 0.4904, 0.1184], ["O", 0.4916, 0.0096, 0.7884], ["Ti", 0.0274, 0.446, 0.6775], ["Ti", 0.7304, 0.5082, 0.0653], ["Ti", 0.2338, 0.8451, 0.6054], ["O", 0.5774, 0.2312, 0.8268], ["O", 0.4459, 0.2876, 0.2347], ["O", 0.2394, 0.5697, 0.1883], ["O", 0.6861, 0.2781, 0.6415], ["Ti", 0.3289, 0.4005, 0.2758], ["O", 0.3506, 0.8366, 0.4687], ["Hf", 0.9112, 0.13, 0.2907], ["O", 0.7582, 0.1285, 0.2026], ["O", 0.6357, 0.4126, 0.1696], ["O", 0.9183, 0.3434, 0.6306], ["O", 0.1374, 0.8577, 0.7464], ["O", 0.7212, 0.0379, 0.7051], ["Ti", 0.13, 0.6946, 0.2257], ["Hf", 0.8264, 0.942, 0.8215], ["O", 0.5839, 0.6069, 0.4757], ["O", 0.4745, 0.782, 0.2821], ["Ti", 0.0899, 0.5949, 0.4577], ["Hf", 0.9496, 0.1626, 0.9588], ["O", 0.1349, 0.4514, 0.5466], ["O", 0.6098, 0.8385, 0.6094], ["Ti", 0.0842, 0.9195, 0.3558], ["Ti", 0.706, 0.6434, 0.835], ["O", 0.1, 0.0821, 0.2879], ["Hf", 0.4277, 0.0544, 0.9602], ["O", 0.1224, 0.2327, 0.9597], ["O", 0.4196, 0.711, 0.0468], ["Ti", 0.5633, 0.155, 0.6807], ["Ti", 0.6993, 0.3437, 0.8001], ["O", 0.2326, 0.6389, 0.3863], ["O", 0.7942, 0.0382, 0.9779], ["O", 0.9709, 0.2263, 0.1325], ["Ti", 0.5364, 0.8482, 0.7475], ["Hf", 0.844, 0.7667, 0.2791], ["O", 0.7269, 0.8672, 0.1736], ["O", 0.2023, 0.8506, 0.2572], ["Hf", 0.747, 0.6195, 0.5612], ["O", 0.162, 0.3527, 0.7453], ["O", 0.9519, 0.5983, 0.5734], ["Hf", 0.3824, 0.9481, 0.3034], ["Hf", 0.9886, 0.6101, 0.9836], ["O", 0.1531, 0.7337, 0.0313], ["Hf", 0.115, 0.905, 0.9251], ["Hf", 0.8027, 0.2949, 0.4991], ["Hf", 0.7494, 0.957, 0.5445], ["O", 0.8338, 0.1116, 0.4627], ["O", 0.682, 0.8258, 0.8483], ["O", 0.1936, 0.3117, 0.2039], ["O", 0.7084, 0.6322, 0.2395], ["Hf", 0.2382, 0.376, 0.9146], ["O", 0.6569, 0.6526, 0.0133], ["O", 0.3683, 0.5494, 0.5807], ["Ti", 0.5227, 0.155, 0.3767], ["O", 0.3741, 0.0956, 0.4006], ["O", 0.3312, 0.0393, 0.1454], ["O", 0.78, 0.7799, 0.4531], ["O", 0.5961, 0.082, 0.5185], ["Hf", 0.6273, 0.4828, 0.3388], ["O", 0.0262, 0.5702, 0.7968], ["O", 0.6372, 0.4171, 0.9495], ["O", 0.9674, 0.7091, 0.1511], ["O", 0.8405, 0.2839, 0.8683], ["O", 0.5669, 0.1522, 0.0521], ["O", 0.9155, 0.9406, 0.3114], ["O", 0.1332, 0.9453, 0.5038], ["Ti", 0.2948, 0.618, 0.0338], ["O", 0.8944, 0.8981, 0.6496], ["O", 0.6374, 0.3024, 0.3991], ["O", 0.3541, 0.2313, 0.9797], ["O", 0.4228, 0.2272, 0.6259], ["O", 0.954, 0.7877, 0.8831], ["O", 0.9878, 0.0347, 0.8411]]}, "run_times": ["r²SCAN and HSE06 on the channel's crystal in our DFT code (8 atoms): 26 s on 16 vCPUs (Intel Xeon).", "melt, quench and vibrations of the glass with PET-MAD, 6 runs (105 atoms): 1,919 to 3,175 s each on 4 vCPUs (AMD EPYC).", "r²SCAN relaxation of the glass in our DFT code, 6 runs (105 atoms): 136 to 359 s each on 16 vCPUs (AMD EPYC).", "levels of the glass in our DFT code, once with HSE06 and twice with dielectric-dependent PBE0, 6 runs (105 atoms): 445 to 846 s each on 16 vCPUs (AMD EPYC, Intel Xeon).", "melt and quench of the insulator on the channel with PET-MAD, 10 runs (215 atoms): 458 to 1,498 s each on 16 vCPUs (AMD EPYC, Intel Xeon).", "r²SCAN relaxation of the stack in our DFT code, 10 runs (215 atoms): 150 to 654 s each on 16 vCPUs (AMD EPYC, Intel Xeon)."]}